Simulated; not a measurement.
{"formula": "Sc3NbCo8", "space_group": "R3m", "property": "electric field gradients and quadrupole couplings", "method": {"name": "r²SCAN", "program": "dft", "known_error": "In our tests on 74 crystals, none a known magnet or with a U, 83 quadrupole couplings lay typically 10% from the measured ones, but small ones can be far off, and in four salts with nearly degenerate d orbitals Fe's Mössbauer splittings were mostly 1.6 to 3 times too large."}, "notes": ["The gradients are for atoms at rest. Vzz is the tensor's principal value of largest size. A coupling is the size of eQVzz/h, for the isotope's tabulated quadrupole moment Q (Stone, IAEA, INDC(NDS)-0833, 2021). A site's number counts its element's sites in the structure's order.", "The gradients are those of the magnetic state, whose order, uneven filling of the orbitals or slight distortion can give a site a gradient or an asymmetry that the structure's symmetry forbids. Where it makes a site's atoms differ, the largest is given. An NQR line leaves out the hyperfine field of that order, which would split it.", "The remaining notes are on the crystal's structure and ground state.", "r²SCAN puts the magnetic metals Cr, Fe and Co too low in energy beside many of their compounds, so one that has been made can seem unstable, most of all where that element is among its competing phases.", "r²SCAN can give a metal moments that are too large, or that the real one lacks, and can choose the wrong order."], "values": {"sites": {"Sc1": {"Vzz_1e21_V_per_m2": 0.89, "asymmetry": 0.0, "isotope": "45Sc", "quadrupole_coupling_size_MHz": 4.71, "highest_NQR_line_MHz": 1.01}, "Sc2": {"Vzz_1e21_V_per_m2": 0.05, "asymmetry": 0.0, "isotope": "45Sc", "quadrupole_coupling_size_MHz": 0.275, "highest_NQR_line_MHz": 0.059}, "Sc3": {"Vzz_1e21_V_per_m2": -1.0, "asymmetry": 0.0, "isotope": "45Sc", "quadrupole_coupling_size_MHz": 5.33, "highest_NQR_line_MHz": 1.14}, "Nb": {"Vzz_1e21_V_per_m2": -0.16, "asymmetry": 0.0, "Vzz_axis": "along c (towards a neighbouring Sc)", "isotope": "93Nb", "quadrupole_coupling_size_MHz": 1.23, "highest_NQR_line_MHz": 0.205}, "Co1": {"Vzz_1e21_V_per_m2": -4.97, "asymmetry": 0.0, "isotope": "59Co", "quadrupole_coupling_size_MHz": 50.5, "highest_NQR_line_MHz": 10.8}, "Co2": {"Vzz_1e21_V_per_m2": -4.86, "asymmetry": 0.0, "isotope": "59Co", "quadrupole_coupling_size_MHz": 49.4, "highest_NQR_line_MHz": 10.6}, "Co3": {"Vzz_1e21_V_per_m2": -4.63, "asymmetry": 0.15, "isotope": "59Co", "quadrupole_coupling_size_MHz": 47.0, "highest_NQR_line_MHz": 10.0}, "Co4": {"Vzz_1e21_V_per_m2": -5.12, "asymmetry": 0.08, "isotope": "59Co", "quadrupole_coupling_size_MHz": 52.0, "highest_NQR_line_MHz": 11.1}}}, "structure": {"cell": {"a": 4.844, "c": 23.751}, "sites": [["Sc", "3a", 0, 0, 0], ["Sc", "3a", 0, 0, 0.1253], ["Sc", "3a", 0, 0, 0.4995], ["Nb", "3a", 0, 0, 0.6236], ["Co", "3a", 0, 0, 0.3126], ["Co", "3a", 0, 0, 0.812], ["Co", "9b", 0.1655, 0.8345, 0.8969], ["Co", "9b", 0.1675, 0.8325, 0.3943]], "relaxed_in": "r²SCAN", "starting_structure": "a calculated one from the Alexandria database"}, "ground_state": {"method": "r²SCAN", "program": "dft", "energy_above_hull_meV_per_atom": 30, "magnetic_order": "ferrimagnetic"}, "notes_on_the_results": {"notes": ["By Löwdin's projections, Nb's d orbitals hold 4.46 electrons, and dxy + dx²−y² − (dxz + dyz)/2 − dz² is −0.02, with z along the axis of Vzz. These counts move charge from anions to cations, so they compare only between sites with like neighbours, and to about 0.03 electron. A positive imbalance makes Vzz more positive, but uneven p orbitals, which aren't counted, often outweigh it.", "At Sc1, Sc2, Sc3, Co1, Co2, Co3 and Co4, a coarser mesh of k-points may change the gradient by up to a quarter, or by 0.04 × 10²¹ V/m² where it is small."]}, "run_times": {"this_property": ["r²SCAN single point with electric field gradients, 2 runs (12 atoms, spin-polarised): 53 s (500 k-points) and 1.8 min (1,323 k-points) on 16 vCPUs (AMD EPYC).", "r²SCAN single point (12 atoms, 784 k-points, spin-polarised): 93 s on 16 vCPUs (AMD EPYC).", "Together these used 68 vCPU-minutes."]}}